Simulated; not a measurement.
{"formula": "AgAuSn2Se4", "space_group": "Fmm2", "property": "relaxed structure and formation energy", "method": {"name": "r²SCAN+rVV10", "program": "our DFT code"}, "notes": ["The values with spin–orbit coupling rest on a further run, with no atom moved. All the others leave it out. In our tests on six compounds, our DFT code and VASP differed by 0.01 eV per atom on average in the coupling's effect on the formation energy.", "The hull is built from a list of measured and predicted phases of these elements, in the same method. Most of those were relaxed by a learned potential and then loosely by DFT, which in a few left the potential's cell as it was.", "In our tests the cohesive energies of 22 transition metals missed by 0.4 eV per atom on average, and a compound carries its elements' errors in proportion.", "The states at the Fermi level are averaged over about 0.1 eV.", "A label such as Se1 counts that element's sites, in the structure's order.", "The formation energy is relative to fcc Ag, fcc Au, grey Sn and trigonal Se.", "Our list of phases has no other structure of this formula, so none was compared."], "values": {"formation_energy_eV_per_atom": -0.18, "energy_above_hull_meV_per_atom": 172, "cohesive_energy_eV_per_atom": 3.27, "band_gap_eV": 0.0, "states_at_fermi_level_per_eV_per_atom": 0.15, "unenhanced_sommerfeld_coefficient_mJ_per_K2_per_mol_of_atoms": 0.36, "density_g_per_cm3": 6.6, "volume_Å3_per_atom": 27.0, "magnetic_order": "none", "formation_energy_with_spin_orbit_eV_per_atom": -0.17, "band_gap_with_spin_orbit_eV": 0.0, "states_at_fermi_level_with_spin_orbit_per_eV_per_atom": 0.16, "dimensions_of_bonding": 3, "is_polar": true, "nearest_neighbours_Å": {"Au–Se": 2.52, "Ag–Se": 2.62, "Sn–Se": 2.65}, "neighbours": {"Ag": "4 Se (2 at 2.62 and 2 at 2.76 Å) [AgSe₄, with angles of 104, 110 and 131°]", "Au": "4 Se (2 at 2.52 and 2 at 2.79 Å) [AuSe₄, with angles of 88, 101 and 151°]", "Sn": "4 Se (2 at 2.65 and 2 at 2.69 Å) [SnSe₄, with angles of 99, 102, 104 and 139°]", "Se1": "1 Au at 2.52 Å, 2 Sn at 2.69 Å and 1 Ag at 2.76 Å", "Se2": "1 Ag at 2.62 Å, 2 Sn at 2.65 Å and 1 Au at 2.79 Å"}, "lowest_mixture_of_other_formulas": [{"formula": "SnSe2", "space_group": "P-3m1", "share_of_atoms": 0.75, "formation_energy_eV_per_atom": -0.443, "structure_is_from": "the Materials Project"}, {"formula": "AgAu", "space_group": "P4/mmm", "share_of_atoms": 0.25, "formation_energy_eV_per_atom": -0.078, "structure_is_by_analogy": true}], "energy_above_that_mixture_meV_per_atom": 172}, "structure": {"cell": {"a": 8.162, "b": 9.914, "c": 10.677}, "sites": [["Ag", "4a", 0, 0, 0], ["Au", "4a", 0, 0, 0.4528], ["Sn", "8b", 0.25, 0.25, 0.2281], ["Se", "8c", 0, 0.2463, 0.3927], ["Se", "8d", 0.2369, 0, 0.6414]], "relaxed_in": "r²SCAN+rVV10", "before_relaxation": {"source": "a calculated one from the Alexandria database", "space_group": "Fmm2", "cell": {"a": 8.478, "b": 9.783, "c": 11.324}, "sites": [["Ag", "4a", 0, 0, 0], ["Au", "4a", 0, 0, 0.4189], ["Sn", "8b", 0.25, 0.25, 0.2083], ["Se", "8c", 0, 0.25, 0.3627], ["Se", "8d", 0.2298, 0, 0.609]]}}, "notes_on_the_results": {"notes": ["DFT reaches this structure both by itself and after a learned potential has taken the relaxation's first steps. No distortion of lower symmetry was looked for, except any that an order of spins or orbitals brings, so the crystal may be unstable against one.", "Through its 4 Se, Ag shares corners with 4 Au and 8 Sn. Through its 4 Se, Au shares corners with 4 Ag and 8 Sn. Through its 4 Se, Sn shares corners with 4 Ag, 4 Au and 4 Sn (Sn–Se–Sn 98 to 139°).", "No lower state came from starting with parallel spins.", "Its electrons could fill whole bands, but these overlap the next by at least 0.80 eV.", "With spin–orbit coupling it has no gap, as the last band that the electrons could fill and the next overlap by at least 0.79 eV. Without it there is none, as they overlap by at least 0.80 eV. The two overlaps come from different k-points, so a change in them needn't all be the coupling's."], "on_the_method": {"known_error": "On compounds with a large volume per atom in our tests, it missed measured formation enthalpies by 0.06 eV per atom and volumes by 1.7% on average. Its competing phases and elements may have used any of our builds. Put on one zero, their energies agreed within 0.13 meV per atom in nine of ten, but about one magnetic run in fifty ended in another state."}}, "run_times": {"relaxation_and_ground_state": ["The learned potential PET-MAD, first guess at the structure, which DFT may not use (8 atoms): 13 s on 4 vCPUs (Intel Xeon).", "Our DFT code, r²SCAN+rVV10 single point, 5 runs (8 atoms): from 16 s (192 k-points, light settings) to 24 s (6×6×6 k-mesh) on 4 vCPUs (AMD EPYC), summing to 99 s.", "Our DFT code, r²SCAN+rVV10 single point, 3 runs (8 atoms): from 10 s (192 k-points, spin-polarised, light settings) to 11 s (432 k-points) on 16 vCPUs (AMD EPYC), summing to 31 s.", "Our DFT code, r²SCAN+rVV10 relaxation, 2 runs (8 atoms): 17 s (105 k-points, 9 steps) and 31 s (432 k-points, 7 steps) on 16 vCPUs (AMD EPYC).", "Our DFT code, r²SCAN+rVV10 relaxation (8 atoms, 36 k-points, 9 steps): 28 s on 4 vCPUs (AMD EPYC).", "Our DFT code, r²SCAN+rVV10 single point with band energies, 2 runs (8 atoms, 6×6×6 k-mesh): 17 s (bands at 171 k-points) and 31 s (bands at 624 k-points) on 16 vCPUs (AMD EPYC).", "Our DFT code, r²SCAN+rVV10 single point with band energies, 2 runs (8 atoms, 6×6×6 k-mesh): 23 s (bands at 14 k-points) and 31 s (bands at 30 k-points) on 4 vCPUs (AMD EPYC).", "Our DFT code, r²SCAN+rVV10 single point with density of states (8 atoms, 105 k-points, 840-point k-mesh for the density of states): 20 s on 16 vCPUs (AMD EPYC).", "Our DFT code, r²SCAN+rVV10+SOC single point with density of states (8 atoms, 105 k-points, 840-point k-mesh for the density of states): 1.9 min on 16 vCPUs (AMD EPYC).", "Our DFT code, r²SCAN+rVV10+SOC single point with band energies (8 atoms, 105 k-points, bands at 12 k-points): 17 s on 16 vCPUs (AMD EPYC).", "Together these used 88 vCPU-minutes."]}}